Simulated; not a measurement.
{"formula": "Li3Tl3MgCl8", "space_group": "R-3m", "property": "spin–orbit splittings at the band edges", "method": {"name": "r²SCAN with spin–orbit coupling", "program": "dft", "known_error": "In our tests on 11 semiconductors with no atom heavier than tellurium, r²SCAN's split-off energies were typically 5% under the measured ones (in Carrier and Wei, arXiv:cond-mat/0403409), while its gaps are usually too narrow, and its spin splittings have had only one test against measurement (Sakano et al., arXiv:1205.3005)."}, "notes": ["The bands, and so the gap, were made self-consistent with spin–orbit coupling, with no atom moved.", "The crystal has an inversion, which with time reversal keeps every level twofold, so no band's spins are split.", "Coordinates of k are in the reciprocal axes of the conventional cell.", "The remaining notes are on the crystal's structure and ground state.", "Without spin–orbit coupling, the gap in r²SCAN+rVV10 of a halide of Tl or Pb is typically about 10% too narrow.", "With spin–orbit coupling a gap in r²SCAN+rVV10 is usually too narrow, so it needn't be nearer the real one than the gap without."], "values": {"r²SCAN_gap_without_the_coupling_eV": 2.38, "r²SCAN_gap_with_the_coupling_eV": 2.23, "valence_top_at": "zone-boundary point k = (0, 0, 1.5)", "conduction_bottom_at": "Γ", "valence_spin_splitting_meV": 0, "valence_spin_splitting_coefficient_α_eV_Å": 0, "conduction_spin_splitting_meV": 0, "conduction_spin_splitting_coefficient_α_eV_Å": 0}, "structure": {"cell": {"a": 7.496, "c": 22.084}, "sites": [["Li", "9d", 0.5, 0, 0.5], ["Tl", "9e", 0.5, 0, 0], ["Mg", "3b", 0, 0, 0.5], ["Cl", "6c", 0, 0, 0.2293], ["Cl", "18h", 0.1626, 0.8374, 0.5625]], "relaxed_in": "r²SCAN+rVV10", "starting_structure": "a calculated one from the Alexandria database"}, "ground_state": {"method": "r²SCAN+rVV10", "program": "dft", "energy_above_hull_meV_per_atom": 51, "magnetic_order": "none"}, "notes_on_the_results": {"notes": ["Without the coupling, neither edge is a threefold level that lies clear of the other bands, so no split-off energy is given."]}, "run_times": {"this_property": ["r²SCAN single point, 2 runs (15 atoms): 10 s (25 k-points) and 19 s (100 k-points) on 4 vCPUs (Intel Xeon).", "r²SCAN single point with band energies, 2 runs (15 atoms, 25 k-points): 11 s (bands at 6 k-points) and 25 s (bands at 39 k-points) on 4 vCPUs (Intel Xeon).", "r²SCAN+SOC single point with band energies (15 atoms, 25 k-points, with a search for the band edges over many further k-points): 5 s on 16 vCPUs (AMD EPYC).", "Together these used 5.7 vCPU-minutes."]}}